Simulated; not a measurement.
{"title": "A matched pair for the selective deposition of Ru: Ru(PhEt)(Et-chd), with no inhibitor, on Ru(0001) and on fluorinated Si₃N₄", "precursor": "Ru(PhEt)(Et-chd) [(1-ethyl-1,4-cyclohexadiene)(ethylbenzene)ruthenium]", "co-reactant": "H₂ [hydrogen]", "series": ["Selective deposition: each precursor, with no inhibitor, on two surfaces. The first is bare Ru(0001), and the second is amorphous Si₃N₄ with 4.3 F and 4.3 NH per nm²", "Selective deposition: Ru(PhEt)(Et-chd) [(1-ethyl-1,4-cyclohexadiene)(ethylbenzene)ruthenium], with no inhibitor, on two surfaces. The first is bare Ru(0001), and the second is each member in turn"], "method": "Plane-wave PAW DFT, on periodic slabs. Learned potentials quenched any glass and proposed the poses and paths, and r²SCAN+rVV10 refined the lowest, so it gives the structures, bond lengths and charges. The other functionals' energies are single points on those structures, with hybrids only where the slab has a gap. A lower pose or path may exist, and only a few sorts of first reaction were searched.", "known_errors": "Such calculations failed our test of whether they predict a measured selectivity. A kinetic rule, which we fixed beforehand, turned their energies into a call of growth on one surface, on the other, or with no selectivity. It was right for 22 of 50 published cases (44%), where always saying “no selectivity” is right for 25. Of the 25 selective cases it got 6 and had 3 backwards, and it called 9 of the other 25 selective. Where all the functionals agreed it was right for 19 of 38. On 24 further cases it got 11, as does that same guess. This tests the slabs, the energies and that rule together, and says nothing of any one energy's accuracy. The simpler comparisons of rates that are given here weren't tested themselves, and neither they nor the methods' agreement should be read as a forecast of whether or where a film grows. Each surface is one small, ideal patch, which is taken to stay as it is. A rate is that of the most reactive site that was found, however scarce, so a face with few such sites can seem as reactive as one with many. Steps, grain boundaries, dirt, later reactions, the precursor's decomposition in the gas and the growth of nuclei are left out, so a ratio of first steps' rates isn't a film's selectivity. This method's transition states missed our check against measurements: r²SCAN+rVV10 put 18 of 19, mostly of small molecules on silicon and metals, lower against the gas than experiments do, and was off by 0.38 eV on average (76% of their mean size, or 3.7 decades in a rate at 250 °C), and rev-vdW-DF2 by 0.30 eV (59%). A second check judged r²SCAN+rVV10's mean errors by pass marks that we fixed beforehand. Its measurements are mostly of small molecules, and its desorptions mostly of weakly bound ones, near 200 K. The 55 free-energy barriers to desorption from metals were 22% off, mostly too high, which passes, but is no better than guessing one value for all (rev-vdW-DF2 was 30% off, mostly too low, and misses). Without Au and Ag r²SCAN+rVV10's error is 32%, which would miss. The 31 on bare oxides and graphite were 18% off, which passes (rev-vdW-DF2 was 29% off, and misses). The 20 prefactors of desorption were 1.5 decades off, mostly too high, which only just passes, but is no better than guessing one value for all. The 16 free-energy barriers to a first reaction on metals were 26% off, mostly too low, which misses (rev-vdW-DF2 was 26% off, mostly too low, and misses). The 14 free-energy barriers to a layer's decomposition on metals were 51% off, mostly too high, which misses, and is no better than guessing one value for all (rev-vdW-DF2 was 50% off, and misses). The worst was four times too high, in a perfect layer that left its fragments no free site, and 3 more layers gave no value. The 10 chances that a precursor reacts at a collision were 4.2 decades off, too high in 8, which misses, and is no better than guessing one value for all (rev-vdW-DF2 was 4.0 decades off, too high in 8, and misses). About half of those references are our estimates from the dose that saturates a face, whereas the calculation is for its best site. The 12 chances that H₂ or CH₄ reacts at a collision with a metal were 1.6 decades off, too high in 12, which passes (rev-vdW-DF2 was 1.0 decades off, too high in 10, and passes). The 43 full layers' densities were 27% off, which misses. On metals the outcome was right for 42 of 43 molecules that react on heating, and 18 of 27 that leave whole, which misses. Another 5 of its slowest cases hadn't ended. No rate was checked for a precursor of Mo, Ru or Hf, on a native oxide, or for any precursor on a layer. The fluorinated Si₃N₄ slab isn't in its lowest form. The values here count from the slab as it was prepared, unless they say otherwise.", "definitions": "Energies are electronic ones, in eV, with no zero-point term. A binding energy, a top and a reaction energy count from the surface and the molecule apart, and are negative where they lie lower. A reaction's top is its highest saddle, or what stands in for one, and its products may lie higher still. Its barrier is that top above the whole molecule's bound state, as it's given. No barrier was searched between that state and the gas or a path's start, so the desorption barrier is taken as the binding's size. A reaction's values are those of the site where its path was followed, and its product may lie lower at another. A table of the fastest reaction's rates takes each method's own fastest at each temperature. A star marks what is bound to the surface, and ·H a molecule or ligand that has taken up a hydrogen.", "rates": {"about": "Rates are by transition-state theory, from each named method's energies on r²SCAN+rVV10's structures, with a value for each temperature. The spread is the range of the methods' logarithms. rev-vdW-DF2 and optB88-vdW are close kin, so their agreement shows little. Gases are ideal, with their translation, rigid rotation, symmetry number and spin. Calculated vibrations are r²SCAN+rVV10's harmonic ones, of the whole molecule and of the surface's light atoms that it engages. A small imaginary one counts as real, and any under 50 cm⁻¹ is raised to that. Estimated vibrations come from a rule of ours, which turns a gas's rigid motions into soft vibrations and is fitted to calculated ones, so their prefactors are only typical ones. On 919 calculated states, most of them outside that fit, it misses the free energy's thermal part by 12% on average (about 13-fold in a rate at 280 °C), and by far more with bulky ligands, so it's shifted to match a like calculated state where there is one. Every site is taken to cover 0.2 nm², to match the calculated one, to ignore its neighbours and to trap each molecule that strikes it while it's empty. Desorption follows from that by detailed balance. “At once” marks a constant over kT/h, about 10¹³ s⁻¹, where this theory fails and no spread is given. A reaction's rate is how fast an unreacted site is converted for good, if that were its only reaction. A product can fall back until its by-product leaves, or until a further step uses it up, which is assumed to take a second. Only the time that a site spends unreacted is counted, so a rate can exceed that step's. An H atom that splits off an arriving molecule on a metal is assumed not to return. The rate includes the wait for a molecule, so it can't exceed the collisions, and methods that all reach that limit may still differ on the barrier. Tunnelling, other conformers and a weakly bound molecule's free gliding are left out, so the spread isn't the whole error. These are single steps on an ideal face, and not rates of growth.", "celsius": [150, 250, 350], "pressures_Pa": {"precursor": 10, "co-reactant": 100}}, "surfaces": {"Ru(0001)": {"is": "bare Ru(0001)", "work_function_eV": {"r²SCAN+rVV10": 5.15}}, "fluorinated Si₃N₄": {"is": "amorphous Si₃N₄ with 4.3 F and 4.3 NH per nm²", "note": "This is one patch of 1.2 nm² of one glass, whose sites differ from each other and from other patches'. Its top has tetrahedra that share an edge, which may be unusually reactive.", "slab's_band_edges_from_the_vacuum_eV": {"r²SCAN+rVV10": {"highest_filled": -6.24, "lowest_empty": -2.17}, "HSE06-D3(BJ)": {"highest_filled": -6.92, "lowest_empty": -1.94}}}}, "precursor_on_the_clean_surfaces": {"Ru(0001)": {"cell": "1.01 nm², 64 atoms before the gas, 3×3 k-points and 510 eV", "doubts": ["Some of these results are doubtful; see the notes after them."], "whole_molecule": {"held_by": "4 bonds between its Ru and the face's Ru and 4 bonds between its C and the face's Ru", "shortest_distances_Å": {"its Ru to the face's Ru": 2.38, "its C to the face's Ru": 2.14}, "its_most_stretched_bond": "Ru–C, by 91%", "bader_charge_of_the_bound_molecule_e": -0.54, "binding_energy_eV": {"r²SCAN+rVV10": -3.4, "rev-vdW-DF2": -2.82, "optB88-vdW": -2.79, "spread": "0.61 eV (18%)"}, "vibrations": "calculated", "desorption": {"log10_prefactor_per_second_at_250_C": 18.6, "log10_rate_constant_per_second": {"r²SCAN+rVV10": [-23.3, -15.2, -9.8], "rev-vdW-DF2": [-16.3, -9.6, -5.1], "optB88-vdW": [-16.0, -9.3, -4.9], "spread": [7.3, 5.9, 4.9]}}}, "fastest_reaction_by_r²SCAN+rVV10_at_250_C": {"equation": "Ru(PhEt)(Et-chd) → Ru(PhEt)* + Et-chd*", "doubts": ["Some of these results are doubtful; see the notes after them."], "sort": "scission of its Ru–Et-chd bond", "lengths_at_its_top_Å": {"Ru–C, parting": 2.86}, "bader_charge_of_the_gas's_atoms_at_its_end_e": -0.43, "barrier_eV": {"r²SCAN+rVV10": 1.29, "rev-vdW-DF2": 1.16, "optB88-vdW": 0.97, "spread": "0.32 eV (25%)"}, "top_eV": {"r²SCAN+rVV10": -2.11, "rev-vdW-DF2": -1.66, "optB88-vdW": -1.82, "spread": "0.45 eV (21%)"}, "reaction_energy_eV": {"r²SCAN+rVV10": -4.92, "rev-vdW-DF2": -4.2, "optB88-vdW": -4.24, "spread": "0.72 eV (15%)"}, "vibrations": "calculated", "log10_prefactor_per_second_at_250_C": 14.5, "notes_on_the_results": {"doubts": ["Its saddle is that of one stage of the reaction, and wasn't joined to the reactants and the product, so a higher one may lie on the way.", "On its path the molecule comes near its periodic image, so the values include that contact."]}}, "log10_rate_of_the_fastest_reaction_per_site_per_second": {"r²SCAN+rVV10": [-2.0, 1.2, 3.3], "rev-vdW-DF2": [-0.3, 2.5, 3.9], "optB88-vdW": [1.9, 3.9, 4.1], "spread": [3.9, 2.7, 0.8]}, "notes_on_the_results": {"doubts": ["The bound molecule comes within 2.3 Å of its periodic image, so its energy includes that contact.", "The bound molecule has a bond far longer than in the gas (Ru–C, by 91%), so it's only loosely called whole. Its binding, and the barriers that count from it, are those of a molecule that has already opened or partly come apart."]}}, "fluorinated Si₃N₄": {"cell": "1.16 nm², 95 atoms before the gas, 1×1 k-points and 570 eV", "doubts": ["Some of these results are doubtful; see the notes after them."], "whole_molecule": {"held_by": "no bond or hydrogen bond, going by distances", "shortest_distances_Å": {"its H to the face's F": 2.28}, "its_most_stretched_bond": "Ru–C, by 3%", "bader_charge_of_the_bound_molecule_e": 0.03, "binding_energy_eV": {"r²SCAN+rVV10": -0.96, "rev-vdW-DF2": -0.84, "optB88-vdW": -1.22, "HSE06-D3(BJ)": -1.11, "ωB97M-V": -1.11, "spread": "0.38 eV (40%)"}, "vibrations": "calculated", "desorption": {"log10_prefactor_per_second_at_250_C": 18.3, "log10_rate_constant_per_second": {"r²SCAN+rVV10": [8.1, 10.1, 11.4], "rev-vdW-DF2": [9.6, 11.3, 12.4], "optB88-vdW": [5.1, 7.7, 9.4], "HSE06-D3(BJ)": [6.4, 8.7, 10.3], "ωB97M-V": [6.5, 8.8, 10.3], "spread": [4.5, 3.6, 3.0]}}}, "fastest_reaction_by_r²SCAN+rVV10_at_250_C": {"equation": "Ru(PhEt)(Et-chd) → Ru(PhEt)* + Et-chd", "doubts": ["Its top is the highest structure on the lowest way through all that DFT's search calculated, and may be no true saddle.", "Some of these results are doubtful; see the notes after them."], "sort": "loss of its Et-chd to the gas", "lengths_at_its_top_Å": {"Ru–C, parting": 3.93, "Ru–N, forming": 2.3}, "barrier_eV": {"r²SCAN+rVV10": 2.05, "rev-vdW-DF2": 1.99, "optB88-vdW": 1.95, "HSE06-D3(BJ)": 2.04, "ωB97M-V": 2.09, "spread": "0.14 eV (7%)"}, "top_eV": {"r²SCAN+rVV10": 1.09, "rev-vdW-DF2": 1.15, "optB88-vdW": 0.73, "HSE06-D3(BJ)": 0.93, "ωB97M-V": 0.98, "spread": "0.42 eV (39%)"}, "reaction_energy_with_the_by_product_in_the_gas_eV": {"r²SCAN+rVV10": 0.47, "rev-vdW-DF2": 0.49, "optB88-vdW": 0.31, "HSE06-D3(BJ)": 0.19, "ωB97M-V": 0.3, "spread": "0.30 eV (64%)"}, "desorption_barrier_of_the_by_product_eV": {"r²SCAN+rVV10": 0.48, "rev-vdW-DF2": 0.44, "optB88-vdW": 0.65, "HSE06-D3(BJ)": 0.54, "ωB97M-V": 0.55, "spread": "0.21 eV (44%)"}, "vibrations": "calculated", "log10_prefactor_per_second_at_250_C": 13.8, "notes_on_the_results": {"doubts": ["An approximate top stands in for its transition state, so its rate is rough.", "A stretch of that way, between two like minima, has no located saddle, and a higher one may lie there."]}}, "log10_rate_of_the_fastest_reaction_per_site_per_second": {"r²SCAN+rVV10": [-14.8, -12.1, -10.2], "rev-vdW-DF2": [-15.5, -12.7, -10.8], "optB88-vdW": [-10.6, -8.6, -7.3], "HSE06-D3(BJ)": [-12.9, -10.5, -8.9], "ωB97M-V": [-13.5, -11.0, -9.4], "spread": [4.9, 4.1, 3.5]}, "other_reactions": [{"equation": "N–H* + Ru(PhEt)(Et-chd) → N–Ru(PhEt)(Et-chd·H)* (one of its paths)", "doubts": ["Some of these results are doubtful; see the notes after them."], "r²SCAN+rVV10": {"top_eV": 0.73, "reaction_energy_eV": -0.22}, "notes_on_the_results": {"doubts": ["At 250 °C its product mostly falls back.", "Its saddle is very loose, or another motion's.", "Its reaction energy is that of a lower form of the product, to which no way was calculated."]}}, {"equation": "N–H* + Ru(PhEt)(Et-chd) → N–Ru(PhEt)(Et-chd·H)* (one of its paths)", "doubts": ["Some of these results are doubtful; see the notes after them."], "r²SCAN+rVV10": {"top_eV": 1.3, "reaction_energy_eV": -0.22}, "notes_on_the_results": {"doubts": ["On its path the molecule comes near its periodic image, so the values include that contact."]}}, {"equation": "N–H* + Ru(PhEt)(Et-chd) → N–Ru(Et-chd)(PhEt·H)*", "doubts": ["Some of these results are doubtful; see the notes after them."], "r²SCAN+rVV10": {"reaction_energy_eV": -0.09}, "notes_on_the_results": {"doubts": ["At 250 °C its product mostly falls back.", "A stretch of its way has no located saddle, and a higher one may lie there.", "A path with a saddle 0.10 eV lower was passed over, for its poorer product or its other stages.", "Its reaction energy is that of a lower form of the product, to which no way was calculated."]}}], "notes_on_the_results": {"doubts": ["The bound molecule comes within 2.3 Å of its periodic image, so its energy includes that contact."]}}}, "co_reactant_on_the_clean_surface": {"Ru(0001)": {"cell": "1.01 nm², 64 atoms before the gas, 3×3 k-points and 510 eV", "doubts": ["Some of these results are doubtful; see the notes after them."], "whole_molecule": {"held_by": "2 bonds between its H and the face's Ru", "shortest_distances_Å": {"its H to the face's Ru": 1.7}, "its_most_stretched_bond": "H–H, by 28%", "bader_charge_of_the_bound_molecule_e": -0.07, "binding_energy_eV": {"r²SCAN+rVV10": -0.68, "rev-vdW-DF2": -0.51, "optB88-vdW": -0.43, "spread": "0.25 eV (37%)"}, "vibrations": "calculated", "desorption": {"log10_prefactor_per_second_at_250_C": 14.7, "log10_rate_constant_per_second": {"r²SCAN+rVV10": [7.1, 8.5, 9.5], "rev-vdW-DF2": [9.1, 10.2, 10.9], "optB88-vdW": [10.1, 11.0, 11.6], "spread": [3.0, 2.5, 2.1]}}}, "fastest_reaction_by_r²SCAN+rVV10_at_250_C": {"equation": "H₂ → H* + H*", "doubts": ["Some of these results are doubtful; see the notes after them."], "sort": "scission of its H–H bond", "lengths_at_its_top_Å": {"H–H, parting": 1.17}, "bader_charge_of_the_gas's_atoms_at_its_end_e": -0.56, "barrier_eV": {"r²SCAN+rVV10": 0.02, "rev-vdW-DF2": 0.03, "optB88-vdW": 0.04, "spread": "0.02 eV"}, "top_eV": {"r²SCAN+rVV10": -0.66, "rev-vdW-DF2": -0.48, "optB88-vdW": -0.38, "spread": "0.28 eV (42%)"}, "reaction_energy_eV": {"r²SCAN+rVV10": -1.38, "rev-vdW-DF2": -1.17, "optB88-vdW": -1.04, "spread": "0.34 eV (25%)"}, "vibrations": "calculated", "notes_on_the_results": {"doubts": ["By r²SCAN+rVV10 at 250 °C its H could return within a second, so its rate holds only if that H is carried off."]}}, "log10_rate_of_the_fastest_reaction_per_site_per_second": {"r²SCAN+rVV10": [6.3, 6.2, 6.2], "rev-vdW-DF2": [6.3, 6.2, 6.2], "optB88-vdW": [6.3, 6.2, 6.2], "spread": [0.0, 0.0, 0.0]}, "notes_on_the_results": {"doubts": ["The bound molecule has a bond far longer than in the gas (H–H, by 28%), so it's only loosely called whole."]}}}, "comparison": {"about": "These are calculated steps on ideal slabs, and no forecast of whether or where a film grows, even where the methods agree. A rule that we built on such steps called 22 of 50 published cases of selective deposition rightly (44%), where always saying “no selectivity” gets 25. What follows comes from the same states as the rates above. The precursor's uptake is how often an empty site gains it for at least a second. Where the bound molecule stays that long, every collision is assumed to count, less any that a calculated saddle before that state turns back. Otherwise it's the collisions times the chance of its likeliest reaction that leaves its central atom there. It has a range where a product can fall back or carry that atom off, or where the whole molecule, if it ignored its neighbours, would fill most sites but leaves within a second, as the further step that uses that state up takes a second or no time. Where r²SCAN+rVV10 has a by-product leave within that second, its calculated exit is the further step, and gives no range.", "log10_of_the_precursor's_uptake_on_Ru(0001)_over_that_on_fluorinated Si₃N₄": {"r²SCAN+rVV10": ["15.7 to 18.9", "13.8 to 16.2", "12.5 to 14.3"], "rev-vdW-DF2": ["16.4 to 19.7", "14.4 to 16.8", "13.0 to 14.8"], "optB88-vdW": ["11.2 to 14.7", "10.2 to 12.8", "9.5 to 11.4"], "spread": [5.2, 4.2, 3.5]}, "at_250_C": "By r²SCAN+rVV10, on Ru(0001) the precursor binds by 3.4 eV and stays, and is assumed to be taken up at every collision, which is an upper limit, as any barrier on its way in is left out. On Ru(0001) its bound state already has a bond far longer than in the gas, and so is partly reacted. On fluorinated Si₃N₄ the precursor is taken up by reacting (Ru(PhEt)(Et-chd) → Ru(PhEt)* + Et-chd), at under 10^-10 s⁻¹, or at about 10^-10 s⁻¹ if the product of another path (N–H* + Ru(PhEt)(Et-chd) → N–Ru(PhEt)(Et-chd·H)* (one of its paths)), which can fall back, is used up at once. On fluorinated Si₃N₄ the top is approximate, so the rate is rough. On fluorinated Si₃N₄ part of that reaction's way has no calculated top, so the rate may be too high. On fluorinated Si₃N₄ that reaction may have an easier way than the one that is given, so the rate may be too low. Its calculated uptake is at least tenfold faster on Ru(0001) by all 3 methods."}}